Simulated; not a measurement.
{"formula": "CaInGa3", "space_group": "Pmn2_1", "property": "optical response and colour of a metal", "method": {"name": "r²SCAN", "program": "dft", "known_error": "In our tests on 21 metals, its reflectance near 633 nm missed the measured one by 4 percentage points in the median, but by 19 to 28 in copper, TiN and AuAl₂, and in an earlier test by 38 in VN."}, "notes": ["The spectrum is that of independent particles, without local fields or spin–orbit coupling. The free electrons' damping isn't calculated, but taken as 0.1 eV. The transitions between bands are smeared by 0.1 eV, and their lifetimes, which would smooth peaks and dips, are left out.", "A reflectance is a flat surface's at normal incidence, and the colour is that of its mirror reflection in daylight. They and ε are means over polarisations. The film is free-standing and has that mean ε, and the sunlight is AM1.5G. The sphere is far smaller than the wavelength, and a value for a range is a mean over photon energy.", "The lowest plasmon is taken as the first energy at which ε₁ rises through zero with an ε₂ under 2, or under 5 if that zero is sharp. The strongest peak of energy loss can lie far higher. Over 8 eV ε₁ often grazes zero, so the plasmon can be many eV wide, and another zero could have counted. Its energy hasn't been tested against measurement."], "structure": {"cell": {"a": 5.836, "b": 6.189, "c": 6.133}, "sites": [["Ca", "2a", 0, 0.2388, 0], ["In", "2a", 0, 0.6035, 0.3474], ["Ga", "2a", 0, 0.9038, 0.6534], ["Ga", "4b", 0.2466, 0.2349, 0.49]], "relaxed_in": "r²SCAN", "starting_structure": "a calculated one from the Alexandria database"}, "values": {"unscreened_plasma_energy_of_free_electrons_eV": 3.74, "least_unscreened_plasma_energy_over_polarisations_eV": 3.25, "polarisation_of_plasmon_and_onset": "along a", "lowest_plasmon_eV": 12.74, "interband_onset_eV": null, "reflectance_percent": {"450 nm": 66, "550 nm": 69, "633 nm": 68, "650 nm": 67}, "permittivity_at_633_nm": {"ε1": -8.0, "ε2": 38}, "interband_ε2": {"0.5 eV": 39, "0.75 eV": 49, "1 eV": 42, "1.25 eV": 48, "1.5 eV": 46, "2 eV": 37, "3 eV": 15, "5 eV": 5.0}, "plasmonic_quality_−ε1/ε2_at_633_nm": 0.21, "colour_CIELAB": {"L*": 86, "a*": -2, "b*": 2, "C*": 3}, "sunlight_absorbed_by_an_opaque_piece_percent": 34, "daylight_through_a_10_nm_film_percent": 12, "width_of_hyperbolic_range_eV": 0.0, "absorption_of_a_small_sphere_in_water_um2_per_um3": {"400 to 700 nm": 10, "700 to 1350 nm": 3.0}, "mean_interband_ε2_from_800_to_2500_nm": 46}, "ground_state": {"method": "r²SCAN", "program": "dft", "energy_above_hull_meV_per_atom": 85, "magnetic_order": "none"}, "notes_on_the_results": {"notes": ["The free electrons' plasma energy is 3.74 eV (4.5 along a, 3.3 along b and 3.4 along c). The plasmon is given for light polarised along a, where the crystal conducts best. That polarisation's ε₁ first rises through zero at 0.53 eV, but with an ε₂ of 42 that is too damped to count as a plasmon. The lowest zero that is sharp, or has little loss, is the plasmon at 12.74 eV.", "Up to 8 eV, the mean ε₂ of the transitions between bands has local peaks of 54 at 0.7 eV and 50 at 1.3 eV. For light polarised along a, the ε₂ of the transitions between bands is already over 1 at 0.3 eV, the lowest energy that is looked at, so no onset is given. A clear window, in which it stays under 1 just above the plasmon, is looked for only where the plasmon lies under 5 eV.", "At 633 nm, depending on the polarisation, it reflects 71% along a, 66% along b and 67% along c, a contrast of 5 points.", "The absorption of a small sphere of it in water has no strong, clear peak between 0.5 and 5 eV, but rises to 94 μm² per μm³ by 5 eV. The sphere's plasmon needs ε₁ near −3.5 and a small ε₂.", "From 1.49 eV to 1.89 eV, ε₁ is negative for one polarisation and positive for another, and that is the widest of several such stretches. But to count as hyperbolic it has to be larger in size than ε₂ in both, and no such range is 0.05 eV wide. Within that stretch it comes nearest at 1.72 eV, where ε is −13 + 45i along a, 6.1 + 38i along b and 3.9 + 39i along c."]}, "run_times": {"this_property": ["r²SCAN single point with independent-particle optics (10 atoms, 250 k-points, 136 bands, k·p interpolation between the k-points): 4.7 min on 4 vCPUs (Intel Xeon)."]}}